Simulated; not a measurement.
{"conductor": "NiAl (CsCl type)", "boundary": "Σ9 (221)[1-10] symmetric tilt boundary", "disorientation_deg": 38.9, "guest": "Ti in place of Ni", "series": ["The resistance that guests add to the Σ9 (221)[1-10] symmetric tilt boundary of NiAl (CsCl type)", "The resistance that Ti adds to conductors' grain boundaries"], "method": "Landauer transmission at zero bias between two semi-infinite perfect crystals, from plane-wave PAW DFT in our DFT code, in r²SCAN, PBEsol and LAK (the meta-GGA of Lebeda, Aschebrock and Kümmel), all on one structure. The junction's potential comes from a slab of 102 atoms, with about 15 Å or more of each crystal, k-points that span 38 Å or more, a Gaussian smearing of 0.1 eV and no search for lower electronic states. Each crystal's potential comes from a bulk run of its own. The plane waves fade out smoothly around 480 eV in r²SCAN, 360 eV in PBEsol and 570 eV in LAK. The conductance per area, G, is averaged over the electrons' energies at 300 K, with the atoms at rest, and is summed over 565 inequivalent k-points in r²SCAN, which the program refined. With G₁ and G₂ the perfect crystals' ballistic conductances, the specific resistance is 1/G − (1/G₁ + 1/G₂)/2, a formula that takes the arriving electrons' directions to be randomised. 1 fΩ m² is 10⁻¹⁵ Ω m². Those sizes and methods are of the cell with 4.06 guests per nm². The clean boundary has the same cutoffs, in its own repeat.", "structure_found_by": "The clean boundary is flat, ordered and at 0 K. 5,180 trials on interatomic potentials, ranked by the learned potential PET-MAD, proposed its forms, at the crystal's own composition. r²SCAN relaxed the best in a periodic bicrystal, whose boundaries are about 14 Å apart, and this is the lowest that ended soundly, or the simplest that ties with it. It was then set between two perfect crystals at r²SCAN's lattice, which were held at the offset of that bicrystal's grains, and r²SCAN relaxed the 20 Å between them again, in a slab with about 7 Å or more of each. At 1.35 guests per nm², a learned potential proposed the guest's sites, r²SCAN relaxed 7 of them, and the lowest sound one was taken. Each denser cell starts from that site in a smaller repeat, with no new search, so it needn't be the lowest form at its coverage, and whether it would form wasn't calculated. Every cell was relaxed as a bicrystal with guests at one of its two boundaries, whose grains could part and slide, and then between perfect crystals as the clean one was. The guests are an ordered array, and not a random one. The dilute guest had no moment over 0.1 μB, so no cell has spin.", "tests": "On 15 ordered grain boundaries in 11 conductors, 25 Å of each crystal in the slab changed the resistance by at most 0.5%. Relaxing a region about 10 Å thicker around each of those boundaries changed its resistance by at most 2%. As a second code, SIESTA with TBtrans repeated 200 of our smaller ordered boundaries in PBEsol, on the same structures and by the same formula. Of those, 95 had a guest, and 183 were drawn at random. It gave no result on 2 more. Our DFT code's whole resistance differed from SIESTA's by a median 1.3%, and by at most 20%. In seven null tests, in which the guest was the host's own atom in a shaken supercell, the resistance came within 1.5% of the clean boundary's, and our margin for a real change is twice that. Without the refined run, what the guests add in the main method moved by a median 0.2% of the clean boundary's resistance, and by at most 3%, in 51 cells of 19 cases. A null test at copper's coherent twin was then 3.6% off, so without that run the margin is 7% at a boundary that reflects under a tenth.", "lab_check": "We found no usable measurement of what a known amount of an impurity adds to a boundary's resistance. On elemental metals' clean boundaries this method missed its lab check, as in earlier studies, since real polycrystals resisted up to several times as much.", "doubts": ["Some of these results are doubtful; see the notes after them."], "the_dilute_site": {"about": "In r²SCAN, PBEsol and RPBE, on r²SCAN's structures, scaled to each method's lattice, at a fixed length and at 0 K. A negative energy favours the boundary over the guest's lowest such site in the bulk. In 20 tests, twice the area moved such an energy by about 0.04 eV on average (3 to 6% of the mean size), and by 0.2 eV at most. The lab check above isn't of these energies.", "sort": "in place of Ni", "distance_from_the_boundary's_plane_A": 1.51, "segregation_energy_eV": {"r²SCAN": -1.23, "PBEsol": -1.17, "RPBE": -1.09}}, "by_coverage": [{"guests_per_nm2": 1.35, "guests'_spacing_along_their_rows_and_between_those_A": [8.6, 8.6], "doubts": ["Some of these results are doubtful; see the notes after them."], "results": {"r²SCAN": {"specific_resistance_fOhm_m2": 1.13, "conductance_per_fOhm_m2": 0.482, "perfect_crystal's_ballistic_conductance_per_fOhm_m2": 1.06, "percent_of_channels_reflected": 54.6, "program's_estimate_of_the_k_sum's_error_in_the_conductance_percent": 0.8}, "PBEsol": {"specific_resistance_fOhm_m2": 1.09, "conductance_per_fOhm_m2": 0.4926, "perfect_crystal's_ballistic_conductance_per_fOhm_m2": 1.06, "percent_of_channels_reflected": 53.7, "program's_estimate_of_the_k_sum's_error_in_the_conductance_percent": 0.6}, "LAK": {"specific_resistance_fOhm_m2": 1.18, "conductance_per_fOhm_m2": 0.4711, "perfect_crystal's_ballistic_conductance_per_fOhm_m2": 1.06, "percent_of_channels_reflected": 55.5, "program's_estimate_of_the_k_sum's_error_in_the_conductance_percent": 0.8}}, "clean_boundary's_specific_resistance_fOhm_m2": {"r²SCAN": 1.11, "PBEsol": 1.06, "LAK": 1.18}, "added_resistance_fOhm_m2": {"r²SCAN": 0.02, "PBEsol": 0.03, "LAK": 0.0}, "added_as_percent_of_the_clean": {"r²SCAN": 2, "PBEsol": 3, "LAK": 0}, "agreement": "The change is within our margin of 3% in every method.", "in_r²SCAN": {"guest's_neighbours_within_1.25_times_its_shortest_bonds_A": {"Ni": [2.47, 2.47, 2.84, 2.97, 3.01, 3.01], "Al": [2.58, 2.6, 2.6, 2.66, 2.73, 2.73, 2.73, 2.75]}, "widening_over_the_clean_boundary_A": 0.1, "grains'_slide_from_the_start_A": 0.06, "largest_change_in_a_distance_under_3.5_A_from_the_start_A": 0.03, "guest's_Bader_charge_e": 1.05}, "notes_on_the_results": {"doubts": ["In r²SCAN and PBEsol and LAK this cell or the clean one lacks the second, refined self-consistent run, so their difference is less sure."]}}, {"guests_per_nm2": 4.06, "guests'_spacing_along_their_rows_and_between_those_A": [4.0, 6.1], "doubts": ["Some of these results are doubtful; see the notes after them."], "results": {"r²SCAN": {"specific_resistance_fOhm_m2": 1.21, "conductance_per_fOhm_m2": 0.4651, "perfect_crystal's_ballistic_conductance_per_fOhm_m2": 1.06, "percent_of_channels_reflected": 56.2, "program's_estimate_of_the_k_sum's_error_in_the_conductance_percent": 0.6}, "PBEsol": {"specific_resistance_fOhm_m2": 1.13, "conductance_per_fOhm_m2": 0.4828, "perfect_crystal's_ballistic_conductance_per_fOhm_m2": 1.07, "percent_of_channels_reflected": 54.7, "program's_estimate_of_the_k_sum's_error_in_the_conductance_percent": 0.6}, "LAK": {"specific_resistance_fOhm_m2": 1.27, "conductance_per_fOhm_m2": 0.4522, "perfect_crystal's_ballistic_conductance_per_fOhm_m2": 1.06, "percent_of_channels_reflected": 57.3, "program's_estimate_of_the_k_sum's_error_in_the_conductance_percent": 0.7}}, "clean_boundary's_specific_resistance_fOhm_m2": {"r²SCAN": 1.11, "PBEsol": 1.06, "LAK": 1.18}, "added_resistance_fOhm_m2": {"r²SCAN": 0.09, "PBEsol": 0.07, "LAK": 0.09}, "added_as_percent_of_the_clean": {"r²SCAN": 8, "PBEsol": 7, "LAK": 7}, "agreement": "All 3 methods with a value have it raise the resistance, by 7% to 8%.", "in_r²SCAN": {"guest's_neighbours_within_1.25_times_its_shortest_bonds_A": {"Ni": [2.52, 2.52, 2.9, 3.0, 3.03, 3.03], "Al": [2.61, 2.61, 2.62, 2.65, 2.72, 2.72, 2.75, 2.77]}, "widening_over_the_clean_boundary_A": 0.26, "grains'_slide_from_the_start_A": 0.23, "largest_change_in_a_distance_under_3.5_A_from_the_start_A": 0.18, "guest's_Bader_charge_e": 1.04}, "notes_on_the_results": {"doubts": ["In r²SCAN and PBEsol and LAK this cell or the clean one lacks the second, refined self-consistent run, so their difference is less sure."]}}], "the_boundary": {"about": "In r²SCAN, for the clean boundary in the periodic bicrystal. A bond joins unlike atoms within 3.1 Å. An atom is disturbed if its neighbours lie, as a root mean square, over a tenth of the shortest bond from their places in either grain.", "lattice_constants_A": [2.864, 2.864, 2.864], "energy_J_m2": 1.198, "excess_volume_A3_per_A2": 0.5, "repeat's_area_A2": 24.6, "the_boundary's_plane_is": "no mirror or glide plane", "disturbed_atoms_per_nm2": 61.0, "net_bonds_missing_per_nm2": 24.4, "shortest_distances_A": {"bicrystal": {"Al–Al": 2.65, "Al–Ni": 2.34, "Ni–Ni": 2.4}, "bulk": {"Al–Al": 2.86, "Al–Ni": 2.48, "Ni–Ni": 2.86}}}, "structure_at_4.06_guests_per_nm2": {"guest's_place_among_the_atoms_between_counted_from_0": 22, "repeat_in_the_plane_A": [[4.05, 0.0, 0.0], [2.025, 6.075, 0.0]], "lower_crystal": {"fills_the_heights_below_A": 4.29, "vectors_A": [[4.05, 0.0, 0.0], [-2.025, 6.075, 0.0], [0.0, -2.7, 0.9546]], "atoms_A": [["Ni", 2.024, 4.873, 4.529], ["Al", 2.024, 4.198, 6.915]]}, "atoms_between_A": [["Ni", 2.024, 4.875, 4.528], ["Al", 4.049, 3.525, 5.007], ["Ni", 2.024, 2.168, 5.477], ["Al", 4.049, 0.828, 5.971], ["Ni", 4.049, 5.561, 6.433], ["Al", 2.024, 4.2, 6.906], ["Ni", 4.049, 2.857, 7.392], ["Al", 2.024, 1.509, 7.878], ["Ni", 4.049, 0.137, 8.37], ["Al", 4.049, 4.872, 8.794], ["Ni", 2.024, 3.566, 9.305], ["Al", 4.049, 2.135, 9.771], ["Ni", 2.024, 0.752, 10.202], ["Al", 2.024, 5.605, 10.95], ["Ni", 4.049, 4.147, 11.085], ["Al", 2.024, 2.788, 11.602], ["Ni", 4.049, 1.759, 12.294], ["Ni", 2.024, 0.129, 12.585], ["Al", 4.049, 3.837, 13.5], ["Al", 2.024, 5.913, 13.733], ["Al", 2.024, 1.883, 14.228], ["Ni", 2.024, 4.05, 15.273], ["Ti", 4.049, 5.525, 15.504], ["Al", 4.049, 0.894, 16.31], ["Ni", 2.024, 2.062, 16.76], ["Al", 4.049, 3.453, 17.152], ["Ni", 2.024, 4.82, 17.64], ["Al", 2.024, 0.095, 18.2], ["Ni", 4.049, 1.482, 18.655], ["Al", 2.024, 2.817, 19.121], ["Ni", 4.049, 4.16, 19.577], ["Al", 2.024, 5.51, 20.059], ["Ni", 2.024, 0.799, 20.557], ["Al", 4.049, 2.137, 21.037], ["Ni", 2.023, 3.488, 21.505], ["Al", 4.048, 4.836, 21.973], ["Ni", 4.048, 0.099, 22.462], ["Al", 2.023, 1.459, 22.936], ["Ni", 4.048, 2.81, 23.418], ["Al", 2.023, 4.155, 23.891]], "upper_crystal": {"fills_the_heights_above_A": 24.129, "vectors_A": [[-4.05, 0.0, 0.0], [2.025, -6.075, 0.0], [0.0, 2.7, 0.9546]], "atoms_A": [["Ni", 4.048, 1.458, 18.64], ["Al", 4.048, 2.133, 21.026]]}}, "notes_on_the_results": {"doubts": ["Few or none of the search's random starts led straight to this form, so a lower one may well exist."]}, "run_times": ["r²SCAN relaxation between two leads, in our DFT code (70 atoms): 10 s on one H200.", "r²SCAN relaxation of a bicrystal and its third vector, in our DFT code, 2 runs (168 atoms): 56 to 121 s each on 32 vCPUs (AMD EPYC, AMD EPYC 9755).", "r²SCAN relaxation between two leads, in our DFT code, 2 runs (70 to 210 atoms): 67 to 269 s each on 32 vCPUs (AMD EPYC).", "r²SCAN transmission in our DFT code, 2 runs (102 to 306 atoms): 55 to 204 s each on one H100.", "PBEsol transmission in our DFT code (306 atoms): 198 s on one H100.", "LAK transmission in our DFT code, 2 runs (102 to 306 atoms): 65 to 302 s each on one H100.", "r²SCAN transmission in our DFT code (102 atoms): 524 s on 32 vCPUs (AMD EPYC 9755).", "PBEsol transmission in our DFT code, 2 runs (102 atoms): 377 to 582 s each on 32 vCPUs (AMD EPYC, Intel Xeon).", "LAK transmission in our DFT code (102 atoms): 718 s on 32 vCPUs (Intel Xeon).", "r²SCAN relaxation of a bicrystal and its third vector, in our DFT code, 2 runs (56 atoms): 34 to 92 s each on 16 vCPUs (AMD EPYC, Intel Xeon 6975P-C)."]}